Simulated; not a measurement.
{"formula": "Bi12SiO20", "space_group": "I23", "property": "an insulator's gap by self-consistent GW, the same whatever the starting functional", "method": {"name": "QSGW, starting from the crystal as relaxed in r²SCAN", "program": "VASP 6.6.1; our DFT code", "as_run": ["QSGW, by VASP on top of our DFT code's G₀W₀, on the structure that r²SCAN relaxed in our DFT code, without spin–orbit coupling or phonons. Starting from HSE06, the levels and orbitals are iterated in both G and the screening."], "by_quantity": ["band gap, least direct gap: QSGW"], "in_general": "Quasiparticle self-consistent GW iterates the levels and orbitals until they reproduce themselves, so it doesn't depend on the starting functional. Its screening lacks the attraction between electrons and holes and is too weak, so its gaps were 0.55 eV wider than measured ones on average over 154 crystals (Großmann and colleagues, 2025). Spin–orbit coupling and phonons, which both narrow gaps, are left out. Our DFT code calculates the first step and VASP the further cycles. Our own scripts extrapolate the first step in plane waves and k-points, add the cycles' change, corrected for their coarse mesh, and interpolate onto denser bands."}, "notes": ["QSGW, by VASP on top of our DFT code's G₀W₀, on the structure that r²SCAN relaxed in our DFT code, without spin–orbit coupling or phonons. Starting from HSE06, the levels and orbitals are iterated in both G and the screening."], "values": {"band_gap_by_QSGW_in_eV": 4.81, "least_direct_gap_by_QSGW_in_eV": 5.1}, "structure": {"cell": {"a": 10.147}, "sites": [["Bi", "24f", 0.0162, 0.1759, 0.3178], ["Si", "2a", 0, 0, 0], ["O", "8c", 0.1972, 0.1972, 0.1972], ["O", "8c", 0.4061, 0.4061, 0.4061], ["O", "24f", 0.0136, 0.3667, 0.7503]], "relaxed_in": "r²SCAN", "starting_structure": "a measured one from the Crystallography Open Database"}, "notes_on_the_results": {"notes": ["Band gap by QSGW: 4.81 eV, indirect, from Γ to H. The least direct gap is 5.10 eV, at a point near k = (0.6, 0, 0). Here k is in the reciprocal axes of the conventional cell.", "Between the two edge states HSE06 gives a gap of 3.61 eV, one step of GW from it gives 4.15 and QSGW gives 4.81.", "Spin–orbit coupling narrows r²SCAN's gap by 0.35 eV, which isn't included."], "on_the_method": {"caveats": ["The numerical error is about ±0.18 eV, its largest part from interpolating between the mesh's k-points."], "uncertainty_of_the_calculation": {"band gap": "0.18 eV"}}}, "run_times": {"this_calculation": ["Our DFT code, G₀W₀@HSE06 quasiparticle energies with their ground state (33 atoms, 2×2×2 k-mesh, 1,338 bands, 100 eV screening cutoff): 18 min on 16 vCPUs (AMD EPYC).", "Our DFT code, G₀W₀@HSE06 quasiparticle energies with their ground state (33 atoms, 16 k-points, 1,338 bands, 100 eV screening cutoff): 11 min on 60 vCPUs (AMD EPYC).", "Our DFT code, G₀W₀@r²SCAN quasiparticle energies with their ground state (33 atoms, 1 k-point, 1,338 bands, 100 eV screening cutoff): 3.8 min on 4 vCPUs (Intel Xeon).", "Our DFT code, G₀W₀@r²SCAN quasiparticle energies with their ground state, 2 runs (33 atoms, 1 k-point): 53 s (1,476 bands, 105 eV screening cutoff) and 7.4 min (2,714 bands, 165 eV screening cutoff) on 16 vCPUs.", "Our DFT code, G₀W₀@r²SCAN quasiparticle energies with their ground state (33 atoms, 1 k-point, 5,173 bands, 260 eV screening cutoff): 8.5 min on 60 vCPUs (AMD EPYC).", "Our DFT code, r²SCAN single point with band energies, 2 runs (33 atoms, 3×3×3 k-mesh): 22 s (bands at 1 k-point) and 26 s (bands at 2 k-points) on 4 vCPUs (Intel Xeon).", "Our DFT code, r²SCAN+SOC single point with band energies (33 atoms, 3×3×3 k-mesh, with a search for the band edges over many further k-points): 24 min on 16 vCPUs (Intel Xeon)."]}}